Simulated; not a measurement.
{"material": "amorphous Al₀.₅Si₀.₅O₀.₃₉N₀.₉₁ on Si", "family": "amorphous insulators on silicon, germanium and other cubic channels", "design": {"channel": "Si", "host": "Si", "guest": "Al", "share": 0.5, "nitrogen": 0.7}, "what": "one cell of amorphous Al₀.₅Si₀.₅O₀.₃₉N₀.₉₁", "formula": "Al29N53O22Si29", "method": "Quenched from the melt with the learned potential PET-MAD, which also gave the vibrations, and relaxed with its cell in r²SCAN (our DFT code). The gap with vibrations is from one snapshot, so its difference from the gap at rest is noisy. A gap is at Γ. It passes over one filled level for every 20 anions, and up to as many empty ones that are spread over fewer than ten atoms. The optical permittivity is from r²SCAN in VASP.", "check_against_measurements": {"summary": "This method failed its check, against internal photoemission from one group on 12 channels and photoemission from seven groups on silicon. Between channels, a change in the insulator's conduction edge over the channel's valence edge was 0.68 eV off (root mean square), where 0.5 was allowed and predicting no change gives 0.70. A change of insulator was 0.69 eV off for electrons, against 0.64, and 0.87 for holes, against 0.92. Without silica, both were about twice as far off as predicting no change. Against internal photoemission, the conduction edges of insulators other than silica lay 0.5 eV too low on silicon, on average, and 0.5 eV too high on germanium. Barriers for holes were 0.7 eV too high on average, and Al₂O₃'s and HfO₂'s on silicon 0.9 to 2.3 eV too high. Nine of the alloy channels weren't compared, SiGe among them. The channel's gap, which the barrier for electrons subtracts, is unchecked, as are the density, the permittivity and the bonds.", "properties": {}}, "caveats": ["By our own rule, a cell is partly crystallised if its cations' strongest Bragg peak is over half a perfect crystal's. Glassy ones have 0.15 to 0.4 of it, and some lie between.", "The hybrid's gaps of these glasses can miss those of real films by about 2 eV either way. Silica's is 9.9 eV against a measured 8.9 (Afanas'ev and Stesmans, 2000)."], "quench_ps": 13.8, "partly_crystallised": false, "density_g_cm3": 2.685, "optical_permittivity_zz": 3.467, "gap_ev": {"r2scan": 3.271, "hse06": 4.145, "dielectric_dependent_pbe0": 5.223, "dielectric_dependent_pbe0_with_vibrations": 4.9}, "cations": {"Al": {"anions_around": 4.0, "median_bond_angstrom": 1.861}, "Si": {"anions_around": 3.966, "median_bond_angstrom": 1.719}}, "largest_force_left_ev_angstrom": 0.018, "structure_from_learned_potential": {"lattice_angstrom": [[11.882, 0.0, 0.0], [0.0, 11.882, 0.0], [0.0, 0.0, 11.882]], "sites_fractional": [["Si", 0.6726, 0.2043, 0.365], ["N", 0.2236, 0.8191, 0.6364], ["Si", 0.5818, 0.3291, 0.6859], ["Si", 0.8391, 0.9301, 0.084], ["N", 0.0199, 0.3429, 0.3678], ["Si", 0.0036, 0.0912, 0.9391], ["Al", 0.3758, 0.2794, 0.0634], ["N", 0.2668, 0.5745, 0.9851], ["N", 0.0582, 0.6497, 0.2032], ["N", 0.1333, 0.1482, 0.4172], ["N", 0.2612, 0.5378, 0.2158], ["Si", 0.2463, 0.0719, 0.3755], ["Al", 0.2968, 0.3905, 0.2538], ["O", 0.424, 0.7994, 0.7472], ["N", 0.2895, 0.392, 0.4129], ["N", 0.627, 0.52, 0.2545], ["Si", 0.2444, 0.8885, 0.1749], ["Al", 0.6704, 0.0152, 0.5679], ["O", 0.285, 0.9955, 0.4815], ["N", 0.857, 0.8859, 0.4146], ["O", 0.3847, 0.1929, 0.5568], ["Si", 0.0288, 0.748, 0.0913], ["Si", 0.5759, 0.1317, 0.8502], ["N", 0.8583, 0.4692, 0.2396], ["N", 0.3143, 0.9504, 0.06], ["Si", 0.8231, 0.7888, 0.7675], ["Al", 0.1301, 0.3867, 0.4667], ["Si", 0.0313, 0.2037, 0.335], ["O", 0.1382, 0.0216, 0.9175], ["Si", 0.1651, 0.3267, 0.7244], ["Al", 0.4162, 0.059, 0.0213], ["Al", 0.4568, 0.222, 0.2659], ["Si", 0.0913, 0.2803, 0.0942], ["N", 0.5481, 0.2825, 0.3881], ["Al", 0.9472, 0.996, 0.6733], ["N", 0.9257, 0.0379, 0.0448], ["N", 0.3244, 0.0342, 0.7251], ["N", 0.284, 0.7547, 0.2109], ["N", 0.8563, 0.6816, 0.8381], ["N", 0.3524, 0.5929, 0.5893], ["Al", 0.5985, 0.4414, 0.3809], ["O", 0.8237, 0.6861, 0.5431], ["N", 0.8736, 0.5916, 0.0701], ["N", 0.4752, 0.5884, 0.0624], ["N", 0.4357, 0.3629, 0.1944], ["N", 0.4466, 0.3858, 0.948], ["O", 0.042, 0.4806, 0.5469], ["N", 0.833, 0.2668, 0.8103], ["Al", 0.9299, 0.0924, 0.1877], ["Si", 0.5927, 0.3595, 0.9316], ["O", 0.431, 0.5724, 0.8213], ["N", 0.9056, 0.8106, 0.1217], ["Si", 0.4323, 0.1157, 0.6523], ["Al", 0.5406, 0.4741, 0.1442], ["Al", 0.8725, 0.3904, 0.3777], ["N", 0.5233, 0.9974, 0.8939], ["Al", 0.3508, 0.6419, 0.1294], ["Al", 0.222, 0.9705, 0.609], ["Si", 0.4949, 0.549, 0.5751], ["N", 0.9169, 0.1121, 0.3395], ["N", 0.0378, 0.2323, 0.9686], ["Si", 0.2015, 0.9086, 0.9798], ["N", 0.4989, 0.2148, 0.7517], ["Si", 0.8237, 0.1328, 0.7717], ["N", 0.2307, 0.8047, 0.8852], ["O", 0.1702, 0.2996, 0.5865], ["Al", 0.1913, 0.4816, 0.0859], ["Al", 0.7894, 0.4632, 0.0648], ["O", 0.3421, 0.1582, 0.3281], ["N", 0.8097, 0.0802, 0.6336], ["N", 0.8904, 0.8546, 0.6614], ["Al", 0.8096, 0.2219, 0.5605], ["Al", 0.0786, 0.1781, 0.5617], ["N", 0.2288, 0.3294, 0.1094], ["Al", 0.3276, 0.5395, 0.4351], ["Al", 0.6179, 0.2277, 0.1033], ["N", 0.614, 0.2186, 0.95], ["N", 0.6397, 0.4022, 0.8011], ["O", 0.0823, 0.0329, 0.6173], ["O", 0.6842, 0.86, 0.5607], ["N", 0.0479, 0.1924, 0.1916], ["N", 0.7997, 0.9686, 0.2179], ["Si", 0.8222, 0.8192, 0.535], ["Si", 0.6625, 0.9368, 0.8818], ["N", 0.4773, 0.1571, 0.1253], ["Si", 0.7863, 0.4035, 0.79], ["N", 0.6934, 0.0723, 0.4215], ["Al", 0.9651, 0.3298, 0.8721], ["Al", 0.6091, 0.77, 0.6615], ["N", 0.8326, 0.4615, 0.667], ["Si", 0.9632, 0.5396, 0.1685], ["Si", 0.7522, 0.5599, 0.3012], ["Si", 0.9668, 0.406, 0.6367], ["O", 0.781, 0.2743, 0.4181], ["Al", 0.4512, 0.9438, 0.7586], ["N", 0.1268, 0.8549, 0.0879], ["N", 0.6819, 0.8334, 0.7867], ["Al", 0.755, 0.5614, 0.572], ["Al", 0.8443, 0.8166, 0.2694], ["O", 0.2211, 0.9764, 0.2753], ["Al", 0.3247, 0.5264, 0.7295], ["Si", 0.4117, 0.5329, 0.9487], ["Al", 0.4174, 0.315, 0.4881], ["O", 0.2258, 0.6397, 0.7731], ["N", 0.5335, 0.014, 0.6453], ["N", 0.0466, 0.3972, 0.7596], ["O", 0.0473, 0.4344, 0.1054], ["Al", 0.2464, 0.7056, 0.5425], ["O", 0.7314, 0.9189, 0.9957], ["O", 0.6765, 0.2627, 0.6174], ["Si", 0.1923, 0.6551, 0.2706], ["N", 0.2855, 0.3855, 0.7657], ["O", 0.1556, 0.1962, 0.7638], ["N", 0.7481, 0.4909, 0.4329], ["O", 0.7842, 0.6894, 0.2974], ["N", 0.864, 0.4546, 0.9105], ["Si", 0.1823, 0.666, 0.9087], ["N", 0.6066, 0.6249, 0.6156], ["N", 0.938, 0.0597, 0.8161], ["N", 0.3419, 0.1742, 0.9348], ["Al", 0.2403, 0.1085, 0.8392], ["O", 0.6917, 0.2093, 0.2277], ["N", 0.9514, 0.2675, 0.5869], ["Al", 0.3807, 0.2939, 0.8394], ["O", 0.4825, 0.533, 0.432], ["Si", 0.2847, 0.7749, 0.7548], ["N", 0.4943, 0.4058, 0.603], ["N", 0.0508, 0.662, 0.9642], ["Si", 0.914, 0.5993, 0.9324], ["Si", 0.8145, 0.014, 0.3575], ["N", 0.6519, 0.3959, 0.0576], ["N", 0.2158, 0.6462, 0.4102], ["O", 0.7025, 0.0668, 0.8252]]}, "structure_after_r2scan": {"lattice_angstrom": [[11.62, -0.03, 0.055], [-0.03, 11.826, -0.047], [0.055, -0.047, 12.111]], "sites_fractional": [["Si", 0.6706, 0.2048, 0.3668], ["N", 0.2195, 0.8164, 0.6385], ["Si", 0.5799, 0.3301, 0.6882], ["Si", 0.8336, 0.9295, 0.0863], ["N", 0.023, 0.3453, 0.366], ["Si", 0.999, 0.0911, 0.94], ["Al", 0.3766, 0.2786, 0.0649], ["N", 0.2685, 0.577, 0.9873], ["N", 0.0588, 0.65, 0.202], ["N", 0.1341, 0.1485, 0.4141], ["N", 0.2645, 0.5394, 0.2149], ["Si", 0.2474, 0.0668, 0.3752], ["Al", 0.2973, 0.3923, 0.2543], ["O", 0.4291, 0.7978, 0.739], ["N", 0.2905, 0.3918, 0.4114], ["N", 0.6227, 0.5217, 0.2569], ["Si", 0.2456, 0.8885, 0.1734], ["Al", 0.6712, 0.0137, 0.5683], ["O", 0.2828, 0.9899, 0.4798], ["N", 0.8546, 0.8866, 0.4137], ["O", 0.3863, 0.1902, 0.5584], ["Si", 0.0266, 0.7472, 0.0925], ["Si", 0.574, 0.1319, 0.8509], ["N", 0.8576, 0.4692, 0.2384], ["N", 0.3158, 0.9503, 0.0607], ["Si", 0.8233, 0.7894, 0.7654], ["Al", 0.1321, 0.3846, 0.4676], ["Si", 0.0327, 0.2054, 0.3316], ["O", 0.1367, 0.0201, 0.9199], ["Si", 0.1672, 0.3249, 0.7224], ["Al", 0.4173, 0.0595, 0.0206], ["Al", 0.4592, 0.2204, 0.2643], ["Si", 0.0895, 0.2812, 0.0927], ["N", 0.546, 0.2847, 0.3888], ["Al", 0.9479, 0.9949, 0.6743], ["N", 0.9211, 0.0387, 0.0461], ["N", 0.3226, 0.0327, 0.7248], ["N", 0.2874, 0.7561, 0.2103], ["N", 0.859, 0.6864, 0.8394], ["N", 0.348, 0.5913, 0.5912], ["Al", 0.5978, 0.4414, 0.3804], ["O", 0.8305, 0.6847, 0.5362], ["N", 0.8735, 0.5916, 0.0685], ["N", 0.4808, 0.5877, 0.0615], ["N", 0.4376, 0.3606, 0.1943], ["N", 0.4458, 0.3859, 0.9503], ["O", 0.0504, 0.4824, 0.5502], ["N", 0.8335, 0.2686, 0.8076], ["Al", 0.9279, 0.0911, 0.188], ["Si", 0.594, 0.3583, 0.9324], ["O", 0.4331, 0.5732, 0.8244], ["N", 0.9012, 0.8102, 0.1231], ["Si", 0.4323, 0.116, 0.6544], ["Al", 0.5418, 0.4732, 0.1454], ["Al", 0.8727, 0.3916, 0.3747], ["N", 0.5203, 0.9969, 0.8932], ["Al", 0.3551, 0.6439, 0.1287], ["Al", 0.2228, 0.9681, 0.6078], ["Si", 0.4948, 0.5478, 0.5762], ["N", 0.9157, 0.1134, 0.3367], ["N", 0.034, 0.2337, 0.9691], ["Si", 0.2024, 0.9087, 0.9813], ["N", 0.4971, 0.2153, 0.7542], ["Si", 0.824, 0.1336, 0.7701], ["N", 0.2351, 0.8072, 0.884], ["O", 0.1752, 0.2967, 0.5867], ["Al", 0.1929, 0.4833, 0.0881], ["Al", 0.7921, 0.462, 0.0588], ["O", 0.3489, 0.1503, 0.3306], ["N", 0.8112, 0.0808, 0.6343], ["N", 0.8919, 0.8523, 0.6588], ["Al", 0.809, 0.2223, 0.5594], ["Al", 0.0789, 0.1776, 0.556], ["N", 0.229, 0.3305, 0.1089], ["Al", 0.3281, 0.5402, 0.4363], ["Al", 0.6197, 0.2278, 0.1023], ["N", 0.614, 0.2171, 0.9504], ["N", 0.6382, 0.4023, 0.8029], ["O", 0.0828, 0.0352, 0.6149], ["O", 0.6823, 0.8572, 0.5636], ["N", 0.0464, 0.1941, 0.1898], ["N", 0.7952, 0.969, 0.2196], ["Si", 0.8224, 0.818, 0.5332], ["Si", 0.6609, 0.9354, 0.8828], ["N", 0.4765, 0.1573, 0.1234], ["Si", 0.7869, 0.4064, 0.7874], ["N", 0.6904, 0.0732, 0.4242], ["Al", 0.9669, 0.3306, 0.8698], ["Al", 0.5994, 0.77, 0.6658], ["N", 0.8323, 0.4644, 0.6657], ["Si", 0.9617, 0.5404, 0.1674], ["Si", 0.7515, 0.5603, 0.3006], ["Si", 0.9689, 0.4083, 0.636], ["O", 0.7811, 0.2748, 0.4192], ["Al", 0.4522, 0.9444, 0.7584], ["N", 0.1274, 0.8532, 0.0872], ["N", 0.6796, 0.8333, 0.7871], ["Al", 0.7561, 0.5628, 0.5686], ["Al", 0.8422, 0.8187, 0.2695], ["O", 0.2186, 0.9746, 0.274], ["Al", 0.3266, 0.5263, 0.7318], ["Si", 0.4148, 0.5338, 0.9497], ["Al", 0.4162, 0.3125, 0.4883], ["O", 0.2255, 0.6389, 0.777], ["N", 0.5347, 0.0148, 0.6471], ["N", 0.0475, 0.3978, 0.7571], ["O", 0.0456, 0.4355, 0.1038], ["Al", 0.2379, 0.7015, 0.5445], ["O", 0.7257, 0.9189, 0.9972], ["O", 0.6754, 0.263, 0.6189], ["Si", 0.195, 0.6565, 0.2713], ["N", 0.2882, 0.3848, 0.7667], ["O", 0.1558, 0.1967, 0.7671], ["N", 0.7492, 0.4915, 0.4303], ["O", 0.7859, 0.6896, 0.2968], ["N", 0.8641, 0.4577, 0.9073], ["Si", 0.1854, 0.6683, 0.9113], ["N", 0.6073, 0.6252, 0.6169], ["N", 0.9373, 0.0578, 0.8167], ["N", 0.3412, 0.173, 0.9356], ["Al", 0.2389, 0.107, 0.8398], ["O", 0.6852, 0.2084, 0.2306], ["N", 0.953, 0.2705, 0.5835], ["Al", 0.3787, 0.2933, 0.8435], ["O", 0.4842, 0.5338, 0.4365], ["Si", 0.2838, 0.7737, 0.7534], ["N", 0.4927, 0.405, 0.6045], ["N", 0.0509, 0.665, 0.9654], ["Si", 0.9141, 0.6028, 0.9324], ["Si", 0.8122, 0.0146, 0.3576], ["N", 0.654, 0.3927, 0.0579], ["N", 0.2174, 0.6485, 0.4093], ["O", 0.7029, 0.0664, 0.8253]]}, "run_times": ["r²SCAN and HSE06 on the channel's crystal in our DFT code (8 atoms): 26 s on 16 vCPUs (Intel Xeon).", "melt, quench and vibrations of the glass with PET-MAD, 6 runs (133 atoms): 2,702 to 4,675 s each on 4 vCPUs (AMD EPYC).", "r²SCAN relaxation of the glass in our DFT code, 6 runs (133 atoms): 99 to 335 s each on 16 vCPUs (AMD EPYC, Intel Xeon).", "levels of the glass in our DFT code, once with HSE06 and twice with dielectric-dependent PBE0, 6 runs (133 atoms): 157 to 650 s each on 16 vCPUs (AMD EPYC, Intel Xeon).", "melt and quench of the insulator on the channel with PET-MAD, 10 runs (256 atoms): 1,063 to 1,541 s each on 16 vCPUs (AMD EPYC, Intel Xeon).", "r²SCAN relaxation of the stack in our DFT code, 10 runs (256 atoms): 133 to 268 s each on 16 vCPUs (Intel Xeon)."]}